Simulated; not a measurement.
{"material": "amorphous Si₇₉B₁₁Al₁₀ oxynitride with 17% N", "family": "silicate glasses and oxynitrides", "design": {"base": "Si", "second": "B", "second_percent": 11, "third": "Al", "third_percent": 10, "fourth": null, "fourth_percent": 0, "nitrogen": 17}, "nominal_atomic_percent": {"Al": 3.64, "B": 4.01, "N": 10.81, "O": 52.78, "Si": 28.76}, "method": "One cell of this glass, which learned potentials quenched from the melt and DFT then relaxed. One cell's values scatter about the glass's. Springs kept the hot anions from pairing. So fast a quench leaves more disorder than a real glass has, and the composition may really crystallise or unmix. VASP then calculated the cells in r²SCAN+rVV10 at one k-point, without spin. A cell counts as relaxed if no force is over 0.15 eV/Å. A learned potential proposes how the ions follow a strain or a field, and directions in which it slides are pinned. That can leave one cell's modulus a fifth too high. The moduli are Voigt's averages, an upper bound. Neighbours are counted within 1.32 times the cation's usual distance to its three nearest anions, and their means are over the cations. The mean bond length averages each kind of bond's median. The formation energy is from the elements' crystals and molecules, whose runs had their own cutoff and k-meshes, with no correction. The electrons' responses are plain r²SCAN's. The spectrum is of independent electrons on a finer mesh, with the empty bands raised by HSE06's shift. Tauc's line is fitted where α is 30,000 to 200,000 per cm, and no gap is given where it ends well below the cells' lowest transitions. The index is at 633 nm, from ε∞ in a finite field, with that spectrum's dispersion.", "check_against_measurements": {"summary": "Against measurements on dense films and bulk glasses of oxides and oxynitrides, this method's mean error, and its root-mean-square error in a change, were: density 1% low and 5% (45 cases); Young's modulus 18% low and 21% (29 cases); index 1% high and 3% (34 cases); dielectric constant κ 3% low and 37% (76 cases); Tauc gap 13% low and 23% (31 cases, and 1 with no value). Over amorphous materials of all sorts, they were 1% high and 2% for 50 bond lengths, and 1% high and 13% for 53 coordination numbers. No formation energy or thermal conductivity was compared.", "properties": {"density": {"bar": "met", "least_change_taken_as_resolved": "12%"}, "Young's modulus": {"bar": "missed, with an error in a change of 21% (23% among films), against a bar of 11% and 64% for predicting no change", "least_change_taken_as_resolved": "26%"}, "refractive index": {"bar": "missed, with an error in a change of 4.1% among films, against a bar of 3.5% and 19% for predicting no change", "least_change_taken_as_resolved": "7%"}, "dielectric constant κ": {"bar": "missed, with an error in a change of 37% (45% among films), against a bar of 15% and 90% for predicting no change", "least_change_taken_as_resolved": "57%"}, "Tauc gap": {"bar": "missed, with an error in a change of 23%, against a bar of 9% and 39% for predicting no change", "least_change_taken_as_resolved": "26%"}, "mean bond length": {"bar": "missed, with an error in a change of 2.7% among films, against a bar of 2% and 22% for predicting no change", "least_change_taken_as_resolved": "4%"}, "mean coordination number": {"bar": "missed, with an error in a change of 13% (15% among films), against a bar of 10% and 69% for predicting no change", "least_change_taken_as_resolved": "17%"}}}, "caution": "Some of these results are doubtful; see the notes after them.", "atoms_in_the_cell": {"Al": 4, "B": 4, "N": 12, "O": 54, "Si": 30}, "density_g_per_cm3": 2.327, "youngs_modulus_gpa": 96.286, "mean_coordination": 3.868, "mean_bond_length_angstrom": 1.642, "formation_energy_ev_per_atom": -2.517, "bulk_modulus_gpa": 61.009, "shear_modulus_gpa": 38.92, "failures": [], "structure_from_the_learned_potential": {"cubic_cell_side_angstrom": 11.302, "positions_angstrom": {"Al": [[4.821, 5.069, 2.966], [2.941, 6.328, 1.746], [9.778, 3.839, 3.304], [0.452, 1.84, 7.339]], "B": [[8.904, 1.309, 2.106], [9.572, 2.554, 5.861], [3.748, 6.492, 7.352], [2.63, 5.687, 9.379]], "N": [[7.056, 9.59, 8.203], [5.936, 4.374, 7.276], [10.834, 10.002, 7.222], [3.824, 5.717, 8.576], [0.157, 11.239, 9.752], [6.374, 6.828, 8.615], [5.834, 5.186, 4.434], [10.355, 3.434, 5.008], [6.284, 6.694, 0.753], [5.786, 4.17, 1.649], [8.993, 7.667, 7.706], [10.197, 1.334, 6.438]], "O": [[7.406, 2.838, 8.793], [4.29, 3.282, 5.264], [9.213, 11.29, 2.264], [4.27, 0.663, 4.821], [10.027, 2.203, 2.437], [4.451, 9.915, 8.957], [7.557, 6.589, 5.789], [1.325, 3.061, 6.582], [7.946, 8.345, 1.264], [0.406, 7.519, 6.958], [6.385, 0.415, 9.75], [5.324, 9.036, 1.856], [10.019, 6.021, 5.854], [10.669, 10.697, 4.445], [5.736, 4.669, 10.157], [0.488, 0.382, 2.17], [1.915, 9.428, 8.689], [11.219, 2.661, 8.993], [6.192, 7.919, 4.129], [8.503, 4.961, 7.74], [7.726, 1.825, 1.693], [1.28, 8.875, 0.016], [0.012, 5.157, 8.007], [8.082, 3.862, 3.179], [10.814, 4.72, 10.663], [4.228, 6.871, 2.865], [1.103, 5.304, 5.482], [1.924, 4.521, 9.625], [6.069, 2.232, 3.587], [1.522, 0.5, 7.49], [7.268, 0.729, 7.398], [3.015, 4.732, 2.625], [8.572, 10.355, 5.894], [10.908, 7.021, 0.681], [7.97, 6.425, 3.09], [10.654, 1.88, 0.115], [1.701, 7.41, 2.103], [11.013, 8.282, 9.296], [3.993, 5.873, 6.168], [8.986, 1.028, 9.572], [3.609, 2.242, 2.889], [5.968, 10.276, 5.812], [1.406, 2.769, 1.451], [4.074, 9.389, 4.137], [10.715, 4.766, 2.123], [8.251, 2.92, 6.195], [11.01, 9.217, 2.222], [1.424, 3.147, 3.947], [3.85, 5.751, 0.378], [1.999, 6.902, 9.691], [3.504, 7.832, 7.358], [6.217, 9.287, 10.744], [3.436, 10.227, 6.551], [8.76, 5.686, 0.657]], "Si": [[10.548, 8.408, 7.731], [1.223, 8.29, 9.831], [8.746, 6.23, 6.785], [5.431, 5.253, 0.337], [7.236, 10.555, 6.763], [0.332, 4.285, 9.342], [10.092, 10.987, 5.977], [4.588, 2.089, 4.184], [5.521, 5.385, 8.704], [7.532, 1.248, 8.922], [0.157, 5.969, 6.589], [6.916, 6.478, 4.333], [4.442, 10.457, 5.309], [7.844, 6.702, 1.492], [3.419, 9.335, 7.87], [0.104, 1.808, 1.52], [6.897, 3.088, 2.452], [4.914, 8.329, 3.26], [0.547, 8.173, 1.312], [10.367, 5.492, 0.73], [10.553, 1.257, 9.937], [7.428, 7.961, 8.295], [10.662, 10.68, 2.825], [0.719, 3.705, 5.265], [5.986, 10.172, 9.436], [2.364, 3.221, 2.681], [0.698, 10.72, 8.317], [7.516, 3.7, 7.422], [5.044, 4.637, 5.837], [6.366, 8.417, 0.766]]}}, "structure_relaxed_by_dft": {"cubic_cell_side_angstrom": 11.307, "positions_angstrom": {"Al": [[4.828, 5.076, 2.976], [2.941, 6.328, 1.756], [9.782, 3.85, 3.306], [0.457, 1.839, 7.337]], "B": [[8.911, 1.32, 2.111], [9.578, 2.555, 5.859], [3.747, 6.5, 7.367], [2.636, 5.691, 9.392]], "N": [[7.055, 9.585, 8.198], [5.938, 4.372, 7.273], [10.834, 10.002, 7.227], [3.822, 5.71, 8.581], [0.169, 11.25, 9.755], [6.372, 6.821, 8.616], [5.85, 5.199, 4.44], [10.362, 3.437, 5.01], [6.284, 6.689, 0.757], [5.78, 4.165, 1.651], [8.998, 7.658, 7.72], [10.203, 1.333, 6.436]], "O": [[7.41, 2.838, 8.792], [4.281, 3.308, 5.238], [9.221, 11.306, 2.275], [4.274, 0.675, 4.842], [10.036, 2.218, 2.44], [4.448, 9.934, 8.951], [7.575, 6.606, 5.795], [1.332, 3.064, 6.585], [7.943, 8.35, 1.259], [0.412, 7.516, 6.974], [6.394, 0.406, 9.754], [5.325, 9.035, 1.849], [10.032, 6.018, 5.861], [10.674, 10.701, 4.449], [5.741, 4.663, 10.165], [0.489, 0.39, 2.179], [1.908, 9.436, 8.698], [11.232, 2.657, 8.995], [6.196, 7.932, 4.136], [8.512, 4.95, 7.741], [7.736, 1.838, 1.692], [1.283, 8.888, 0.017], [0.021, 5.148, 8.011], [8.088, 3.861, 3.185], [10.822, 4.716, 10.672], [4.23, 6.876, 2.872], [1.111, 5.305, 5.482], [1.925, 4.524, 9.646], [6.071, 2.234, 3.59], [1.517, 0.491, 7.481], [7.272, 0.728, 7.399], [3.029, 4.729, 2.63], [8.574, 10.355, 5.893], [10.913, 7.026, 0.671], [7.977, 6.434, 3.092], [10.658, 1.876, 0.117], [1.697, 7.412, 2.102], [11.017, 8.293, 9.305], [4.003, 5.887, 6.177], [8.996, 1.031, 9.573], [3.601, 2.224, 2.888], [5.963, 10.281, 5.821], [1.406, 2.78, 1.45], [4.077, 9.406, 4.13], [10.716, 4.777, 2.126], [8.251, 2.918, 6.188], [11.01, 9.225, 2.218], [1.423, 3.152, 3.943], [3.848, 5.755, 0.382], [1.998, 6.908, 9.701], [3.491, 7.838, 7.387], [6.202, 9.263, 10.729], [3.422, 10.226, 6.546], [8.759, 5.688, 0.651]], "Si": [[10.551, 8.406, 7.738], [1.223, 8.295, 9.838], [8.757, 6.223, 6.792], [5.429, 5.25, 0.34], [7.239, 10.558, 6.763], [0.34, 4.282, 9.351], [10.097, 10.99, 5.984], [4.587, 2.091, 4.183], [5.522, 5.376, 8.709], [7.538, 1.247, 8.925], [0.166, 5.97, 6.594], [6.928, 6.493, 4.341], [4.438, 10.466, 5.314], [7.843, 6.704, 1.491], [3.408, 9.346, 7.874], [0.105, 1.815, 1.521], [6.897, 3.094, 2.453], [4.919, 8.337, 3.26], [0.544, 8.18, 1.308], [10.367, 5.498, 0.727], [10.563, 1.257, 9.94], [7.425, 7.952, 8.289], [10.668, 10.685, 2.831], [0.724, 3.706, 5.267], [5.986, 10.17, 9.433], [2.37, 3.222, 2.682], [0.696, 10.723, 8.318], [7.516, 3.697, 7.416], [5.049, 4.653, 5.833], [6.364, 8.411, 0.757]]}}, "notes_on_the_results": {"known_limit": "Over the 6 cells of amorphous Si₇₉B₁₁Al₁₀ oxynitride with 17% N, 2 of the 24 B atoms have only two neighbours. The learned potential's fast quench often leaves such atoms, so boron's coordination here, and the properties that depend on it, needn't be a real glass's."}, "run_times": ["melt and quench on the learned potential PET-MAD-S 1.6 (with VASP's single points, to correct its pressure), 6 runs (96 to 104 atoms): 3,167 to 3,645 s each on 4 vCPUs (Intel Xeon).", "r²SCAN+rVV10 relaxation in VASP, 6 runs (96 to 104 atoms): 293 to 505 s each on 16 vCPUs (AMD EPYC).", "r²SCAN response to a field in VASP, 4 runs (96 to 99 atoms): 1,076 to 1,813 s each on 16 vCPUs (AMD EPYC).", "r²SCAN response to a field in VASP (again, by damped steps, as the Born charges had missed their sum rule), 4 runs (96 to 99 atoms): 1,538 to 3,022 s each on 16 vCPUs (AMD EPYC).", "r²SCAN+rVV10 force constants in VASP, 4 runs (96 to 99 atoms): 400 to 775 s each on 16 vCPUs (AMD EPYC).", "r²SCAN+rVV10 elastic constants in VASP, 6 runs (96 to 104 atoms): 730 to 1,200 s each on 16 vCPUs (AMD EPYC, Intel Xeon).", "HSE06 levels in VASP, 4 runs (96 to 99 atoms): 84 to 132 s each on 16 vCPUs (AMD EPYC, Intel Xeon).", "r²SCAN optical spectrum in VASP, 4 runs (96 to 99 atoms): 399 to 890 s each on 16 vCPUs (AMD EPYC)."]}